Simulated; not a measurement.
{"formula": "Tl5GaS4", "space_group": "Pmmn", "property": "orbital make-up of the electronic states", "method": {"name": "r²SCAN+rVV10, with Löwdin's projections of the states", "program": "our DFT code", "known_error": "In our tests on 61 crystals, our DFT code and VASP agreed within 0.05 eV on a centre and 1 point on a share nine times in ten, but another choice of orbitals often changes a share by 10 to 60% of itself, and typically moves a centre by 0.1 eV, or by 0.3 for an early metal's d and 0.7 for a metal's p."}, "notes": ["Our DFT code projects the states on free atoms' orbitals, made orthogonal by Löwdin's method, and our own script averages over energy, so counts and shares are approximate.", "A shell's centre is the mean energy of the middle 80% of its filled states, over all its element's atoms, and its marks are the means around their 10% and 90% points. Its count includes its share of the bonds, so a formally empty shell has one too.", "Energies are from the valence-band top, and states are counted down to −17 eV. A shell may have gaps between its marks, so its centre is a mean and needn't be a level. Weight in a distant band can pull a mark far out, and the centre too.", "The shares of the highest filled and the lowest empty state are means over any states that are degenerate with them. Those within 0.3 eV can differ, since a flatter band nearby can outweigh that state.", "The rest of the states lies in shells that aren't named, such as most elements' outer s, or in no orbital, as between the atoms.", "These states are calculated without spin–orbit coupling, which would split Tl 6p.", "The remaining notes are on the crystal's structure and ground state.", "Without spin–orbit coupling, a narrow gap in r²SCAN+rVV10 of a compound of Sb, Te, Hg or Tl can be too wide as well as too narrow."], "structure": {"origin_choice": 2, "cell": {"a": 7.824, "b": 9.996, "c": 7.402}, "sites": [["Tl", "2a", 0.25, 0.25, 0.0496], ["Tl", "8g", 0.0302, 0.056, 0.7195], ["Ga", "2b", 0.25, 0.75, 0.8563], ["S", "4e", 0.25, 0.5605, 0.0308], ["S", "4f", 0.5094, 0.25, 0.3158]], "relaxed_in": "r²SCAN+rVV10", "starting_structure": "a calculated one from the Alexandria database"}, "values": {"filled_shells": {"Tl 6s": {"electrons_per_atom": 1.7, "centre_eV": -4.49, "lower_mark_eV": -6.5, "upper_mark_eV": -0.8}, "Tl 6p": {"electrons_per_atom": 1.1, "centre_eV": null, "lower_mark_eV": null, "upper_mark_eV": -0.8}, "Ga 4s": {"electrons_per_atom": 0.9, "centre_eV": -7.59, "lower_mark_eV": -13.2, "upper_mark_eV": -4.5}, "Ga 4p": {"electrons_per_atom": 1.7, "centre_eV": null, "lower_mark_eV": null, "upper_mark_eV": -2.1}, "S 3p": {"electrons_per_atom": 4.6, "centre_eV": -2.15, "lower_mark_eV": -5.5, "upper_mark_eV": -0.5}}, "shares_within_0.3_eV_of_the_valence_band_top_percent": {"S 3p": 66, "Tl 6s": 21, "Tl 6p": 11, "the rest": 2}, "shares_within_0.3_eV_of_the_conduction_band_bottom_percent": {"Tl 6p": 70, "Tl 6s": 10, "S 3p": 7, "Ga 4s": 2, "Ga 4p": 1, "the rest": 11}, "shares_of_the_highest_filled_state_percent": {"S 3p": 63, "Tl 6s": 24, "Tl 6p": 11, "Ga 4p": 1, "the rest": 2}, "shares_of_the_lowest_empty_state_percent": {"Tl 6p": 75, "Tl 6s": 9, "S 3p": 2, "Ga 4s": 2, "the rest": 12}}, "ground_state": {"method": "r²SCAN+rVV10", "program": "our DFT code", "energy_above_hull_meV_per_atom": 51, "magnetic_order": "none"}, "notes_on_the_results": {"notes": ["Part of Tl 6p lies far down, among the s bands, which pull its lower mark down to −11.8 eV, and can pull its centre too, which comes out at −3.71 eV, so neither is given as a value.", "Part of Ga 4p lies far down, among the s bands, which pull its lower mark down to −12.4 eV, and can pull its centre too, which comes out at −6.21 eV, so neither is given as a value."]}, "run_times": {"this_property": ["Our DFT code, r²SCAN+rVV10 single point with density of states (20 atoms, 48 k-points, 336-point k-mesh for the density of states): 68 s on 16 vCPUs (Intel Xeon)."]}}